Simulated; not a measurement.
{"series": "Core levels after adsorption of Mo(C6H6)2 on the metals, nitrides and oxides that meet in selective deposition", "what_changes": "the surface", "about": "These values are gathered from the members' own records, and the series may have further members that aren't given here. A pair of members is compared in the methods that have both. The methods disagree on it if two put it in opposite orders, each by more than any stated margin, and it's otherwise too close to tell if one is within that margin. Signs are counted likewise. A percentage is null where the mean size is within the margin. Agreement between methods doesn't show that they're right.", "quantities": [{"quantity": "Mo 3d5/2 binding energy from the Fermi level, in eV", "methods_and_checks": ["Plane-wave PAW DFT in VASP 6.6.1, as the difference of total energies with and without a core hole, corrected on a surface for the hole's periodic images. Each functional takes the same structure, which r²SCAN+rVV10 in our DFT code relaxed, mostly from a learned potential's proposal. Each element's binding energies are tied to one measured line, so the functionals' agreement on their size shows little, and it's their changes between members that test them. The runs have a frozen core, and on our test molecules r²SCAN's 2p shifts of Al, Si, P and S were on average 6 to 7% larger than all-electron PySCF's, by up to 0.6 eV, and some metals' were off by as large a share or more. A small shift whose initial- and final-state parts nearly cancel can be off by a larger one. A member with unlike atoms of an element gives the sort that its note names. Unless the quantity names an element, that atom can be of another element from one member to the next, as the one that binds comes first. Outside metals each face has its own zero, its vacuum level, so a change of binding energy between faces includes that of their potentials, and spectra wouldn't show it as it stands. Members can differ in their site and coverage, and their own records have the known errors."], "members": [{"member": "bare Co(0001)", "note": "3d5/2 of Mo in Mo(C6H6)2, bonded to 8 C, and to 4 Co of the surface; its own record has a doubt; its sort is unchecked against measurements", "r²SCAN": 227.78, "RPBE": 227.77, "PBEsol": 227.79}, {"member": "bare Ru(0001)", "note": "3d5/2 of Mo in Mo(C6H6)2, bonded to 8 C, and to 4 Ru of the surface; its own record has a doubt; its sort is unchecked against measurements", "r²SCAN": 227.96, "RPBE": 227.93, "PBEsol": 227.95}, {"member": "Ru(0001), with a quarter layer of O in hcp hollows (2×2)", "note": "3d5/2 of Mo in Mo(C6H6)2, bonded to 3 C, and to O and 3 Ru of the surface; its own record has a doubt; its sort is unchecked against measurements", "r²SCAN": 228.08, "RPBE": 228.03, "PBEsol": 228.04}, {"member": "bare Mo(110)", "note": "3d5/2 of Mo in Mo(C6H6)2, bonded to 6 C, and to 4 Mo of the surface; its own record has a doubt; its sort is unchecked against measurements", "r²SCAN": 227.52, "RPBE": 227.53, "PBEsol": 227.52}, {"member": "bare W(110)", "note": "3d5/2 of Mo in Mo(C6H6)2, bonded to 6 C, and to 4 W of the surface; its own record has a doubt; its sort is unchecked against measurements", "r²SCAN": 227.55, "RPBE": 227.55, "PBEsol": 227.54}], "agreement": {"margin": 0.1, "all methods": {"on_each_member's_sign": {"agree": 5, "disagree": 0}, "on_each_pair's_order": {"agree": 8, "disagree": 0, "too_close_to_tell": 2}}, "RPBE against r²SCAN": {"on_each_member's_sign": {"agree": 5, "disagree": 0}, "on_each_pair's_order": {"agree": 8, "disagree": 0, "too_close_to_tell": 2}, "mean_difference": -0.016, "mean_absolute_difference_as_percent_of_the_mean_size": 0.0, "mean_absolute_difference_in_changes_between_members_as_percent_of_their_mean_size": 9.8}, "PBEsol against r²SCAN": {"on_each_member's_sign": {"agree": 5, "disagree": 0}, "on_each_pair's_order": {"agree": 8, "disagree": 0, "too_close_to_tell": 2}, "mean_difference": -0.01, "mean_absolute_difference_as_percent_of_the_mean_size": 0.0, "mean_absolute_difference_in_changes_between_members_as_percent_of_their_mean_size": 7.2}}}, {"quantity": "shift from free Mo(C6H6)2's Mo bonded to 12 C, in eV", "methods_and_checks": ["Plane-wave PAW DFT in VASP 6.6.1, as the difference of total energies with and without a core hole, corrected on a surface for the hole's periodic images. Each functional takes the same structure, which r²SCAN+rVV10 in our DFT code relaxed, mostly from a learned potential's proposal. Each element's binding energies are tied to one measured line, so the functionals' agreement on their size shows little, and it's their changes between members that test them. The runs have a frozen core, and on our test molecules r²SCAN's 2p shifts of Al, Si, P and S were on average 6 to 7% larger than all-electron PySCF's, by up to 0.6 eV, and some metals' were off by as large a share or more. A small shift whose initial- and final-state parts nearly cancel can be off by a larger one. A member with unlike atoms of an element gives the sort that its note names. Unless the quantity names an element, that atom can be of another element from one member to the next, as the one that binds comes first. Outside metals each face has its own zero, its vacuum level, so a change of binding energy between faces includes that of their potentials, and spectra wouldn't show it as it stands. Members can differ in their site and coverage, and their own records have the known errors."], "members": [{"member": "bare Co(0001)", "note": "3d5/2 of Mo in Mo(C6H6)2, bonded to 8 C, and to 4 Co of the surface; counted from free Mo(C6H6)2's Mo bonded to 12 C; its own record has a doubt; its sort is unchecked against measurements", "r²SCAN": 0.37, "RPBE": 0.1, "PBEsol": 0.33}, {"member": "bare Ru(0001)", "note": "3d5/2 of Mo in Mo(C6H6)2, bonded to 8 C, and to 4 Ru of the surface; counted from free Mo(C6H6)2's Mo bonded to 12 C; its own record has a doubt; its sort is unchecked against measurements", "r²SCAN": 0.58, "RPBE": 0.35, "PBEsol": 0.56}, {"member": "Ru(0001), with a quarter layer of O in hcp hollows (2×2)", "note": "3d5/2 of Mo in Mo(C6H6)2, bonded to 3 C, and to O and 3 Ru of the surface; counted from free Mo(C6H6)2's Mo bonded to 12 C; its own record has a doubt; its sort is unchecked against measurements", "r²SCAN": 0.87, "RPBE": 0.59, "PBEsol": 0.78}, {"member": "bare Mo(110)", "note": "3d5/2 of Mo in Mo(C6H6)2, bonded to 6 C, and to 4 Mo of the surface; counted from free Mo(C6H6)2's Mo bonded to 12 C; its own record has a doubt; its sort is unchecked against measurements", "r²SCAN": -0.27, "RPBE": -0.48, "PBEsol": -0.3}, {"member": "bare W(110)", "note": "3d5/2 of Mo in Mo(C6H6)2, bonded to 6 C, and to 4 W of the surface; counted from free Mo(C6H6)2's Mo bonded to 12 C; its own record has a doubt; its sort is unchecked against measurements", "r²SCAN": 0.04, "RPBE": -0.22, "PBEsol": -0.11}, {"member": "amorphous SiO₂ with 4.1 OH per nm²", "note": "3d5/2 of Mo in Mo(C6H6)2 (which has no bond to the surface), bonded to 12 C; counted from free Mo(C6H6)2's Mo bonded to 12 C; its sort is unchecked against measurements", "r²SCAN": 0.22, "HSE06": 0.21, "PBEsol": 0.18}, {"member": "α-cristobalite SiO₂(101) with 4.9 single silanols per nm²", "note": "3d5/2 of Mo in Mo(C6H6)2 (which has no bond to the surface), bonded to 12 C; counted from free Mo(C6H6)2's Mo bonded to 12 C; its sort is unchecked against measurements", "r²SCAN": 0.18, "HSE06": 0.16, "PBEsol": 0.14}], "agreement": {"margin": 0.1, "all methods": {"on_each_member's_sign": {"agree": 5, "disagree": 0, "too_close_to_tell": 2}, "on_each_pair's_order": {"agree": 20, "disagree": 0, "too_close_to_tell": 1}}, "PBEsol against r²SCAN": {"on_each_member's_sign": {"agree": 6, "disagree": 0, "too_close_to_tell": 1}, "on_each_pair's_order": {"agree": 20, "disagree": 0, "too_close_to_tell": 1}, "mean_difference": -0.0586, "mean_absolute_difference_as_percent_of_the_mean_size": 16.2, "mean_absolute_difference_in_changes_between_members_as_percent_of_their_mean_size": 10.9}, "RPBE against r²SCAN": {"on_each_member's_sign": {"agree": 3, "disagree": 0, "too_close_to_tell": 2}, "on_each_pair's_order": {"agree": 10, "disagree": 0}, "mean_difference": -0.25, "mean_absolute_difference_as_percent_of_the_mean_size": 58.7, "mean_absolute_difference_in_changes_between_members_as_percent_of_their_mean_size": 6.4}, "HSE06 against r²SCAN": {"on_each_member's_sign": {"agree": 2, "disagree": 0}, "on_each_pair's_order": {"agree": 0, "disagree": 0, "too_close_to_tell": 1}, "mean_difference": -0.015, "mean_absolute_difference_as_percent_of_the_mean_size": 7.5, "mean_absolute_difference_in_changes_between_members_as_percent_of_their_mean_size": null}}}, {"quantity": "C 1s binding energy from the Fermi level, in eV", "methods_and_checks": ["Plane-wave PAW DFT in VASP 6.6.1, as the difference of total energies with and without a core hole, corrected on a surface for the hole's periodic images. Each functional takes the same structure, which r²SCAN+rVV10 in our DFT code relaxed, mostly from a learned potential's proposal. Each element's binding energies are tied to one measured line, so the functionals' agreement on their size shows little, and it's their changes between members that test them. The runs have a frozen core, and on our test molecules r²SCAN's 2p shifts of Al, Si, P and S were on average 6 to 7% larger than all-electron PySCF's, by up to 0.6 eV, and some metals' were off by as large a share or more. A small shift whose initial- and final-state parts nearly cancel can be off by a larger one. A member with unlike atoms of an element gives the sort that its note names. Unless the quantity names an element, that atom can be of another element from one member to the next, as the one that binds comes first. Outside metals each face has its own zero, its vacuum level, so a change of binding energy between faces includes that of their potentials, and spectra wouldn't show it as it stands. Members can differ in their site and coverage, and their own records have the known errors."], "members": [{"member": "bare Co(0001)", "note": "1s of C in Mo(C6H6)2, bonded to H and 2 C, and to 3 Co of the surface; its own record has a doubt; its sort is unchecked against measurements", "r²SCAN": 284.6, "RPBE": 284.64, "PBEsol": 284.75}, {"member": "bare Ru(0001)", "note": "1s of C in Mo(C6H6)2, bonded to H and 2 C, and to 2 Ru of the surface; its own record has a doubt; its sort is unchecked against measurements", "r²SCAN": 284.67, "RPBE": 284.67, "PBEsol": 284.79}, {"member": "Ru(0001), with a quarter layer of O in hcp hollows (2×2)", "note": "1s of C in Mo(C6H6)2, bonded to H, 2 C and Mo, and to Ru of the surface; its own record has a doubt; its sort is unchecked against measurements", "r²SCAN": 284.48, "RPBE": 284.48, "PBEsol": 284.59}, {"member": "bare Mo(110)", "note": "1s of C in Mo(C6H6)2, bonded to H and 2 C, and to 2 Mo of the surface; its own record has a doubt; its sort is unchecked against measurements", "r²SCAN": 284.5, "RPBE": 284.55, "PBEsol": 284.68}, {"member": "bare W(110)", "note": "1s of C in Mo(C6H6)2, bonded to H and 2 C, and to 2 W of the surface; its own record has a doubt; its sort is unchecked against measurements", "r²SCAN": 284.66, "RPBE": 284.71, "PBEsol": 284.83}], "agreement": {"margin": 0.1, "all methods": {"on_each_member's_sign": {"agree": 5, "disagree": 0}, "on_each_pair's_order": {"agree": 5, "disagree": 0, "too_close_to_tell": 5}}, "RPBE against r²SCAN": {"on_each_member's_sign": {"agree": 5, "disagree": 0}, "on_each_pair's_order": {"agree": 5, "disagree": 0, "too_close_to_tell": 5}, "mean_difference": 0.028, "mean_absolute_difference_as_percent_of_the_mean_size": 0.0, "mean_absolute_difference_in_changes_between_members_as_percent_of_their_mean_size": 27.8}, "PBEsol against r²SCAN": {"on_each_member's_sign": {"agree": 5, "disagree": 0}, "on_each_pair's_order": {"agree": 5, "disagree": 0, "too_close_to_tell": 5}, "mean_difference": 0.146, "mean_absolute_difference_as_percent_of_the_mean_size": 0.1, "mean_absolute_difference_in_changes_between_members_as_percent_of_their_mean_size": 35.2}}}, {"quantity": "shift from free Mo(C6H6)2's C bonded to H, 2 C and Mo, in eV", "methods_and_checks": ["Plane-wave PAW DFT in VASP 6.6.1, as the difference of total energies with and without a core hole, corrected on a surface for the hole's periodic images. Each functional takes the same structure, which r²SCAN+rVV10 in our DFT code relaxed, mostly from a learned potential's proposal. Each element's binding energies are tied to one measured line, so the functionals' agreement on their size shows little, and it's their changes between members that test them. The runs have a frozen core, and on our test molecules r²SCAN's 2p shifts of Al, Si, P and S were on average 6 to 7% larger than all-electron PySCF's, by up to 0.6 eV, and some metals' were off by as large a share or more. A small shift whose initial- and final-state parts nearly cancel can be off by a larger one. A member with unlike atoms of an element gives the sort that its note names. Unless the quantity names an element, that atom can be of another element from one member to the next, as the one that binds comes first. Outside metals each face has its own zero, its vacuum level, so a change of binding energy between faces includes that of their potentials, and spectra wouldn't show it as it stands. Members can differ in their site and coverage, and their own records have the known errors."], "members": [{"member": "bare Co(0001)", "note": "1s of C in Mo(C6H6)2, bonded to H and 2 C, and to 3 Co of the surface; counted from free Mo(C6H6)2's C bonded to H, 2 C and Mo; its own record has a doubt; its sort is unchecked against measurements", "r²SCAN": -0.33, "RPBE": -0.46, "PBEsol": -0.22}, {"member": "bare Ru(0001)", "note": "1s of C in Mo(C6H6)2, bonded to H and 2 C, and to 2 Ru of the surface; counted from free Mo(C6H6)2's C bonded to H, 2 C and Mo; its own record has a doubt; its sort is unchecked against measurements", "r²SCAN": -0.23, "RPBE": -0.35, "PBEsol": -0.11}, {"member": "Ru(0001), with a quarter layer of O in hcp hollows (2×2)", "note": "1s of C in Mo(C6H6)2, bonded to H, 2 C and Mo, and to Ru of the surface; counted from free Mo(C6H6)2's C bonded to H, 2 C and Mo; its own record has a doubt; its sort is unchecked against measurements", "r²SCAN": -0.26, "RPBE": -0.38, "PBEsol": -0.19}, {"member": "bare Mo(110)", "note": "1s of C in Mo(C6H6)2, bonded to H and 2 C, and to 2 Mo of the surface; counted from free Mo(C6H6)2's C bonded to H, 2 C and Mo; its own record has a doubt; its sort is unchecked against measurements", "r²SCAN": -0.81, "RPBE": -0.89, "PBEsol": -0.66}, {"member": "bare W(110)", "note": "1s of C in Mo(C6H6)2, bonded to H and 2 C, and to 2 W of the surface; counted from free Mo(C6H6)2's C bonded to H, 2 C and Mo; its own record has a doubt; its sort is unchecked against measurements", "r²SCAN": -0.38, "RPBE": -0.49, "PBEsol": -0.33}, {"member": "amorphous SiO₂ with 4.1 OH per nm²", "note": "1s of C in Mo(C6H6)2 (which has no bond to the surface), bonded to H, 2 C and Mo; counted from free Mo(C6H6)2's C bonded to H, 2 C and Mo; its sort is unchecked against measurements", "r²SCAN": 0.12, "HSE06": 0.11, "PBEsol": 0.08}, {"member": "α-cristobalite SiO₂(101) with 4.9 single silanols per nm²", "note": "1s of C in Mo(C6H6)2 (which has no bond to the surface), bonded to H, 2 C and Mo; counted from free Mo(C6H6)2's C bonded to H, 2 C and Mo; its sort is unchecked against measurements", "r²SCAN": 0.09, "HSE06": 0.09, "PBEsol": 0.06}], "agreement": {"margin": 0.1, "all methods": {"on_each_member's_sign": {"agree": 5, "disagree": 0, "too_close_to_tell": 2}, "on_each_pair's_order": {"agree": 16, "disagree": 0, "too_close_to_tell": 5}}, "PBEsol against r²SCAN": {"on_each_member's_sign": {"agree": 5, "disagree": 0, "too_close_to_tell": 2}, "on_each_pair's_order": {"agree": 16, "disagree": 0, "too_close_to_tell": 5}, "mean_difference": 0.0614, "mean_absolute_difference_as_percent_of_the_mean_size": 25.7, "mean_absolute_difference_in_changes_between_members_as_percent_of_their_mean_size": 24.3}, "RPBE against r²SCAN": {"on_each_member's_sign": {"agree": 5, "disagree": 0}, "on_each_pair's_order": {"agree": 6, "disagree": 0, "too_close_to_tell": 4}, "mean_difference": -0.112, "mean_absolute_difference_as_percent_of_the_mean_size": 27.9, "mean_absolute_difference_in_changes_between_members_as_percent_of_their_mean_size": 8.6}, "HSE06 against r²SCAN": {"on_each_member's_sign": {"agree": 1, "disagree": 0, "too_close_to_tell": 1}, "on_each_pair's_order": {"agree": 0, "disagree": 0, "too_close_to_tell": 1}, "mean_difference": -0.005, "mean_absolute_difference_as_percent_of_the_mean_size": 4.8, "mean_absolute_difference_in_changes_between_members_as_percent_of_their_mean_size": null}}}, {"quantity": "shift from the substrate's own line, of a surface atom that the species has changed, in eV", "methods_and_checks": ["Plane-wave PAW DFT in VASP 6.6.1, as the difference of total energies with and without a core hole, corrected on a surface for the hole's periodic images. Each functional takes the same structure, which r²SCAN+rVV10 in our DFT code relaxed, mostly from a learned potential's proposal. Each element's binding energies are tied to one measured line, so the functionals' agreement on their size shows little, and it's their changes between members that test them. The runs have a frozen core, and on our test molecules r²SCAN's 2p shifts of Al, Si, P and S were on average 6 to 7% larger than all-electron PySCF's, by up to 0.6 eV, and some metals' were off by as large a share or more. A small shift whose initial- and final-state parts nearly cancel can be off by a larger one. A member with unlike atoms of an element gives the sort that its note names. Unless the quantity names an element, that atom can be of another element from one member to the next, as the one that binds comes first. Outside metals each face has its own zero, its vacuum level, so a change of binding energy between faces includes that of their potentials, and spectra wouldn't show it as it stands. Members can differ in their site and coverage, and their own records have the known errors."], "members": [{"member": "bare Co(0001)", "note": "2p3/2 of surface Co bonded to 9 Co, and to 3 C of the species; its own record has a doubt; its sort is unchecked against measurements", "r²SCAN": 0.04, "RPBE": -0.01, "PBEsol": -0.02}, {"member": "bare Ru(0001)", "note": "3d5/2 of surface Ru bonded to 9 Ru, and to C of the species; its own record has a doubt; its sort is unchecked against measurements", "r²SCAN": -0.32, "RPBE": -0.31, "PBEsol": -0.28}, {"member": "Ru(0001), with a quarter layer of O in hcp hollows (2×2)", "note": "3d5/2 of surface Ru bonded to 9 Ru, and to Mo of the species; its own record has a doubt; its sort is unchecked against measurements", "r²SCAN": 0.01, "RPBE": 0.0, "PBEsol": -0.02}, {"member": "bare Mo(110)", "note": "3d5/2 of surface Mo bonded to 10 Mo, and to 2 C of the species; its own record has a doubt; its sort is unchecked against measurements", "r²SCAN": -0.24, "RPBE": -0.24, "PBEsol": -0.25}, {"member": "bare W(110)", "note": "4f7/2 of surface W bonded to 10 W, and to 2 C of the species; its own record has a doubt; its sort is unchecked against measurements", "r²SCAN": -0.28, "RPBE": -0.26, "PBEsol": -0.27}], "agreement": {"margin": 0.1, "all methods": {"on_each_member's_sign": {"agree": 3, "disagree": 0, "too_close_to_tell": 2}, "on_each_pair's_order": {"agree": 6, "disagree": 0, "too_close_to_tell": 4}}, "RPBE against r²SCAN": {"on_each_member's_sign": {"agree": 3, "disagree": 0, "too_close_to_tell": 2}, "on_each_pair's_order": {"agree": 6, "disagree": 0, "too_close_to_tell": 4}, "mean_difference": -0.006, "mean_absolute_difference_as_percent_of_the_mean_size": 10.1, "mean_absolute_difference_in_changes_between_members_as_percent_of_their_mean_size": 15.8}, "PBEsol against r²SCAN": {"on_each_member's_sign": {"agree": 3, "disagree": 0, "too_close_to_tell": 2}, "on_each_pair's_order": {"agree": 6, "disagree": 0, "too_close_to_tell": 4}, "mean_difference": -0.01, "mean_absolute_difference_as_percent_of_the_mean_size": 16.9, "mean_absolute_difference_in_changes_between_members_as_percent_of_their_mean_size": 23.8}}}, {"quantity": "Mo 3d5/2 binding energy from the clean face's vacuum level, in eV", "methods_and_checks": ["Plane-wave PAW DFT in VASP 6.6.1, as the difference of total energies with and without a core hole, corrected on a surface for the hole's periodic images. Each functional takes the same structure, which r²SCAN+rVV10 in our DFT code relaxed, mostly from a learned potential's proposal. Each element's binding energies are tied to one measured line, so the functionals' agreement on their size shows little, and it's their changes between members that test them. The runs have a frozen core, and on our test molecules r²SCAN's 2p shifts of Al, Si, P and S were on average 6 to 7% larger than all-electron PySCF's, by up to 0.6 eV, and some metals' were off by as large a share or more. A small shift whose initial- and final-state parts nearly cancel can be off by a larger one. A member with unlike atoms of an element gives the sort that its note names. Unless the quantity names an element, that atom can be of another element from one member to the next, as the one that binds comes first. Outside metals each face has its own zero, its vacuum level, so a change of binding energy between faces includes that of their potentials, and spectra wouldn't show it as it stands. Members can differ in their site and coverage, and their own records have the known errors."], "members": [{"member": "amorphous SiO₂ with 4.1 OH per nm²", "note": "3d5/2 of Mo in Mo(C6H6)2 (which has no bond to the surface), bonded to 12 C; its sort is unchecked against measurements", "r²SCAN": 232.64, "HSE06": 232.72, "PBEsol": 232.74}, {"member": "α-cristobalite SiO₂(101) with 4.9 single silanols per nm²", "note": "3d5/2 of Mo in Mo(C6H6)2 (which has no bond to the surface), bonded to 12 C; its sort is unchecked against measurements", "r²SCAN": 232.6, "HSE06": 232.68, "PBEsol": 232.7}], "agreement": {"margin": 0.1, "all methods": {"on_each_member's_sign": {"agree": 2, "disagree": 0}, "on_each_pair's_order": {"agree": 0, "disagree": 0, "too_close_to_tell": 1}}, "HSE06 against r²SCAN": {"on_each_member's_sign": {"agree": 2, "disagree": 0}, "on_each_pair's_order": {"agree": 0, "disagree": 0, "too_close_to_tell": 1}, "mean_difference": 0.08, "mean_absolute_difference_as_percent_of_the_mean_size": 0.0, "mean_absolute_difference_in_changes_between_members_as_percent_of_their_mean_size": null}, "PBEsol against r²SCAN": {"on_each_member's_sign": {"agree": 2, "disagree": 0}, "on_each_pair's_order": {"agree": 0, "disagree": 0, "too_close_to_tell": 1}, "mean_difference": 0.1, "mean_absolute_difference_as_percent_of_the_mean_size": 0.0, "mean_absolute_difference_in_changes_between_members_as_percent_of_their_mean_size": null}}}, {"quantity": "C 1s binding energy from the clean face's vacuum level, in eV", "methods_and_checks": ["Plane-wave PAW DFT in VASP 6.6.1, as the difference of total energies with and without a core hole, corrected on a surface for the hole's periodic images. Each functional takes the same structure, which r²SCAN+rVV10 in our DFT code relaxed, mostly from a learned potential's proposal. Each element's binding energies are tied to one measured line, so the functionals' agreement on their size shows little, and it's their changes between members that test them. The runs have a frozen core, and on our test molecules r²SCAN's 2p shifts of Al, Si, P and S were on average 6 to 7% larger than all-electron PySCF's, by up to 0.6 eV, and some metals' were off by as large a share or more. A small shift whose initial- and final-state parts nearly cancel can be off by a larger one. A member with unlike atoms of an element gives the sort that its note names. Unless the quantity names an element, that atom can be of another element from one member to the next, as the one that binds comes first. Outside metals each face has its own zero, its vacuum level, so a change of binding energy between faces includes that of their potentials, and spectra wouldn't show it as it stands. Members can differ in their site and coverage, and their own records have the known errors."], "members": [{"member": "amorphous SiO₂ with 4.1 OH per nm²", "note": "1s of C in Mo(C6H6)2 (which has no bond to the surface), bonded to H, 2 C and Mo; its sort is unchecked against measurements", "r²SCAN": 290.06, "HSE06": 290.11, "PBEsol": 290.16}, {"member": "α-cristobalite SiO₂(101) with 4.9 single silanols per nm²", "note": "1s of C in Mo(C6H6)2 (which has no bond to the surface), bonded to H, 2 C and Mo; its sort is unchecked against measurements", "r²SCAN": 290.04, "HSE06": 290.09, "PBEsol": 290.14}], "agreement": {"margin": 0.1, "all methods": {"on_each_member's_sign": {"agree": 2, "disagree": 0}, "on_each_pair's_order": {"agree": 0, "disagree": 0, "too_close_to_tell": 1}}, "HSE06 against r²SCAN": {"on_each_member's_sign": {"agree": 2, "disagree": 0}, "on_each_pair's_order": {"agree": 0, "disagree": 0, "too_close_to_tell": 1}, "mean_difference": 0.05, "mean_absolute_difference_as_percent_of_the_mean_size": 0.0, "mean_absolute_difference_in_changes_between_members_as_percent_of_their_mean_size": null}, "PBEsol against r²SCAN": {"on_each_member's_sign": {"agree": 2, "disagree": 0}, "on_each_pair's_order": {"agree": 0, "disagree": 0, "too_close_to_tell": 1}, "mean_difference": 0.1, "mean_absolute_difference_as_percent_of_the_mean_size": 0.0, "mean_absolute_difference_in_changes_between_members_as_percent_of_their_mean_size": null}}}]}